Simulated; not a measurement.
{"step": "CH3OH* → CH3O* + H*", "face": "W(110)", "about": "Part of a network of reactions for the thermal atomic layer deposition of W on itself. The slab was cut from the crystal at rev-vdW-DF2's lattice (a = 3.172 Å), and is 6.7 Å thick, with its lowest 50% of atoms held. In rev-vdW-DF2's tests of this slab with Cl, CO and an adatom, a finer k-mesh than the energies' moved an energy of adsorption by up to 0.04 eV (2.1%), a wider cell (where the site was the same) by 0.010 eV (0.5%), and more held layers by 0.02 eV (0.8%), where the percentages are of those energies' mean size.", "method": "Plane-wave PAW DFT in our DFT code. rev-vdW-DF2 made the structures and vibrations, from starts that learned potentials proposed, and r²SCAN+rVV10, optB88-vdW and RPBE are single points on those structures. optB88-vdW is close kin to rev-vdW-DF2, so their agreement shows little, and RPBE has no dispersion, so it binds large fragments too weakly. A star marks what is adsorbed. Each fragment is alone in its cell on a clean face, where a film that grows is crowded and rough. Energies are electronic, with no zero-point energy unless they say so. The slab is W64, with its lowest 32 atoms held, in a cell of 1.14 nm² by 25 Å, with a dipole correction. Its k-mesh is 3×3 for structures and 3×3 for energies, which are extrapolated from a Gaussian smearing of 0.2 eV. Each energy had a search for lower electronic states. rev-vdW-DF2's also tested for a magnet, and the other methods have spin only where it found one. Wavenumbers are with the slab held still, so by the reduced mass the stretch of a bond to one of its atoms is too low, by up to about half where that atom is much the lighter. Reactants and products are each at their lowest found, and apart, from runs that aren't among those timed here. Free molecules and solids were relaxed in rev-vdW-DF2 too, in cells and meshes of their own, and each method has one cutoff for them and the slab. Atoms count as bonded within 1.22 times the sum of their covalent radii plus 0.1 Å, and hollows of different stacking aren't told apart.", "search": "The learned potential PET-MAD began 18 scans and 40 guesses with the bonds half made, and refined the lowest, which it also tried at 24 other places. Another learned potential climbed from 32 copies of the lowest tops. DFT tried 3 of the lowest paths, and a lower one may exist. Moves between sites and conformers are taken to be faster than the step. One calculator jumped between all these structures, which is the likely cause of any warning on its trajectory's energy.", "known_errors": ["Against 15 barriers of small molecules on Ru, Rh, Ir and NiAl, derived from measurements (three are those of functionals that match molecular beams, one of them RPBE), the mean absolute error was 0.41 eV (46% of the mean size) in rev-vdW-DF2, 0.50 (55%) in r²SCAN+rVV10, 0.35 (39%) in optB88-vdW and 0.16 (18%) in RPBE. On average rev-vdW-DF2 put the 7 from the gas 0.56 eV (77%) too low, the 5 splittings on the surface 0.29 eV (31%) too low and the 3 recombinations 0.28 eV (22%) too high. In rev-vdW-DF2, 29 differences between them of over 0.2 eV (0.87 on average) were 58% off, and 86% had the right sign. So rev-vdW-DF2 missed our pass mark (0.2 eV and 25%, with differences under 50% off and 85% right in sign). RPBE met it. Trends between faces are barely tested. No measured case had a halogen, a precursor or a large ligand, or was on Mo or a silicide.", "A random 162 steps were searched again on PET-MAD alone, about three times as hard and from another seed. In rev-vdW-DF2 its top was over 0.1 eV lower (about 14% of a typical barrier) in 24, and that much higher in 11. Only 10 of the lower ones were converged saddles that lead to the products, and those were at most 0.5 eV lower.", "As a test of the program alone, VASP made r²SCAN+rVV10 single points on the same structures for 1099 steps of smaller fragments without spin. Its barriers differed from our DFT code's by a mean 0.004 eV (0.6% of their mean size), and by at most 0.03."], "outcome": "The top is a saddle that was converged on DFT's forces, with a negative curvature along its mode. DFT relaxations from its two sides gave the structures before and after it. Those could stop at 0.05 eV/Å, so either may be a shelf and no true minimum.", "top_above_the_reactants_eV": {"rev-vdW-DF2": 0.32, "r²SCAN+rVV10": 0.31, "optB88-vdW": 0.37, "RPBE": 0.47, "range": "0.16 eV, 44% of their mean size (0.06 eV without RPBE)"}, "top_above_the_free_molecule_eV": {"rev-vdW-DF2": -0.58, "r²SCAN+rVV10": -0.74, "optB88-vdW": -0.56, "RPBE": 0.14, "range": "0.88 eV, 174% of their mean size (0.18 eV without RPBE)", "signs": "differ, but only by RPBE's"}, "reaction_energy_eV": {"rev-vdW-DF2": -1.48, "r²SCAN+rVV10": -1.67, "optB88-vdW": -1.46, "RPBE": -1.22, "range": "0.45 eV, 31% of their mean size (0.21 eV without RPBE)", "signs": "agree"}, "rates": {"about": "By transition-state theory, at kT/h over the highest in free energy of the top and the two sides, with no tunnelling, diffusion or count of equivalent paths. Where two fragments meet, a constant is per site, and is to be multiplied by both coverages. The adsorbate's atoms vibrate harmonically on a rigid slab, with imaginary modes and those under 50 cm⁻¹ raised to that, which understates the entropy of what is loosely bound.", "°C": [200, 300, 400], "forward": {"rev-vdW-DF2_zero_point_change_to_the_top_eV": -0.18, "rev-vdW-DF2_prefactor_over_the_top_at_300_°C_per_s": "2.3e+12", "log10_rate_constant_per_s": {"rev-vdW-DF2": [10.9, 11.2, 11.4], "r²SCAN+rVV10": [10.9, 11.2, 11.4], "optB88-vdW": [10.3, 10.7, 11.0], "RPBE": [9.3, 9.9, 10.3], "range": [1.6, 1.3, 1.1], "range_without_RPBE": [0.6, 0.5, 0.4]}}, "backward": {"rev-vdW-DF2_zero_point_change_to_the_top_eV": -0.06, "rev-vdW-DF2_prefactor_over_the_top_at_300_°C_per_s": "2.3e+13", "log10_rate_constant_per_s": {"rev-vdW-DF2": [-5.2, -1.9, 0.4], "r²SCAN+rVV10": [-7.2, -3.5, -1.0], "optB88-vdW": [-5.5, -2.2, 0.2], "RPBE": [-4.0, -0.9, 1.3], "range": [3.2, 2.6, 2.3], "range_without_RPBE": [2.0, 1.6, 1.4]}}, "from_the_gas": {"about": "Of an ideal gas that is trapped at every collision, and then either leaves or takes this step, on 15 sites a nm².", "collisions_per_site_and_s_at_10_Pa": [14000.0, 13000.0, 12000.0], "log10_chance_per_collision": {"rev-vdW-DF2": [0.0, 0.0, 0.0], "r²SCAN+rVV10": [0.0, 0.0, 0.0], "optB88-vdW": [0.0, 0.0, 0.0], "RPBE": [-4.1, -3.9, -3.8], "range": [4.1, 3.9, 3.8], "range_without_RPBE": [0.0, 0.0, 0.0]}}}, "in_rev-vdW-DF2": {"apart": {"CH3OH*": "O to 1 W", "CH3O*": "O to 3 W", "H*": "H to 3 W"}, "along_the_path": {"before": {"eV_against_the_top_on_the_structures_mesh": -0.2, "parting_O5–H6_Å": 0.99, "bonded": "O to 2 W"}, "top": {"eV_against_the_top_on_the_structures_mesh": 0.0, "parting_O5–H6_Å": 1.19, "bonded": "O to 2 W"}, "after": {"eV_against_the_top_on_the_structures_mesh": -1.55, "parting_O5–H6_Å": 2.67, "bonded": "O to 2 W; H to 2 W"}}, "at_the_top": {"bonds_to_the_slab_Å": {"O5–W(s)": [2.27, 2.3]}, "own_bonds_Å": {"C1–H2": 1.1, "C1–H3": 1.1, "C1–H4": 1.1, "C1–O5": 1.46, "O5–H6": 1.19}, "bader_charge_e": -0.34, "bader_charges_e": {"C1": 0.41, "H2": 0.04, "H3": 0.04, "H4": 0.04, "O5": -1.11, "H6": 0.24}, "work_function_eV": {"clean": 5.02, "with_it": 4.42}, "d_band_centre_of_the_bonded_atoms_when_clean_eV": 0.0, "largest_move_of_a_slab_atom_Å": 0.08, "wavenumbers_cm-1": "1141i 80 101 139 225 263 315 707 907 1093 1121 1305 1399 1423 1434 2944 3036 3044", "structure_Å": "C1 0.00 0.00 3.15; H2 0.85 0.39 3.71; H3 -0.95 0.30 3.61; H4 0.06 -1.09 3.06; O5 0.04 0.55 1.80; H6 -0.50 1.58 1.56; W(s) -1.35 0.19 0.01; W(s) 1.45 0.18 0.06"}}, "notes": ["No barrier was sought between the gas and its adsorbed state."], "run_times": ["a search for a fragment's poses with the learned potential PET-MAD (70 atoms): 102 s on 16 vCPUs (Intel Xeon).", "a search for a step's saddles with the learned potential PET-MAD (70 atoms): 761 s on 16 vCPUs (AMD EPYC).", "rev-vdW-DF2 search for a saddle and its ends in our DFT code, with the learned potential PET-MAD choosing the steps (70 atoms): 1,441 s on 16 vCPUs (AMD EPYC).", "rev-vdW-DF2 relaxation of a slab in our DFT code (64 atoms): 78 s on 16 vCPUs (Intel Xeon).", "rev-vdW-DF2 single point on a slab in our DFT code, with a search for lower electronic states, 3 runs (64 to 70 atoms): 122 to 487 s each on 16 vCPUs (AMD EPYC, Intel Xeon).", "r²SCAN+rVV10 single point on a slab in our DFT code, with a search for lower electronic states, 2 runs (64 to 70 atoms): 151 to 285 s each on 16 vCPUs (AMD EPYC, Intel Xeon).", "optB88-vdW single point on a slab in our DFT code, with a search for lower electronic states, 2 runs (64 to 70 atoms): 45 to 84 s each on 16 vCPUs (AMD EPYC, Intel Xeon).", "RPBE single point on a slab in our DFT code, with a search for lower electronic states, 2 runs (64 to 70 atoms): 29 to 93 s each on 16 vCPUs (AMD EPYC, Intel Xeon).", "searches for saddles and their ends with a learned potential, and not DFT (70 atoms): 7 s on one shared H100.", "rev-vdW-DF2 force constants of an adsorbate by finite differences in our DFT code (70 atoms): 1,950 s on 16 vCPUs (Intel Xeon)."]}